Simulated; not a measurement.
{"formula": "NdIr2Si2", "space_group": "I4/mmm", "property": "orbital make-up of the electronic states", "method": {"name": "r²SCAN, with Löwdin's projections of the states", "program": "our DFT code", "known_error": "In our tests on 61 crystals, our DFT code and VASP agreed within 0.05 eV on a centre and 1 point on a share nine times in ten, but another choice of orbitals often changes a share by 10 to 60% of itself, and typically moves a centre by 0.1 eV, or by 0.3 for an early metal's d and 0.7 for a metal's p."}, "notes": ["Our DFT code projects the states on free atoms' orbitals, made orthogonal by Löwdin's method, and our own script averages over energy, so counts and shares are approximate.", "A shell's centre is the mean energy of the middle 80% of its filled states, over all its element's atoms, and its marks are the means around their 10% and 90% points. Its count includes its share of the bonds, so a formally empty shell has one too.", "Energies are from the Fermi level, and states are counted down to −12 eV, or −17 for Nd 5d and Si 3p. A shell may have gaps between its marks, so its centre is a mean and needn't be a level. Weight in a distant band can pull a mark far out, and the centre too.", "Densities of states are of both spins, and are converged to about 5%, except beside narrow peaks and in dips. Those at the Fermi level are averaged over about 0.1 eV, so beside a steep edge they take in its tail.", "The rest of the states lies in shells that aren't named, such as most elements' outer s, or in no orbital, as between the atoms. Most metals' empty p shells aren't projected on, so their neighbours' counts and shares take in part of that weight.", "The d shell of Nd is wide enough to take in part of the neighbours' states, so its weight in the filled states and at the Fermi level can be too high.", "These states are calculated without spin–orbit coupling, which would split Ir 5d.", "The remaining notes are on the crystal's structure and ground state.", "Nd is calculated as trivalent, with its 4f electrons held in the core, so their moment and levels are left out. Its PAW file is pslibrary's, regenerated with an added f projector that was set by agreement with VASP.", "The ground state's values with spin–orbit coupling are our DFT code's without it, plus the changes that VASP finds in r²SCAN, since our DFT code can't add it with our PAW files that hold 4f electrons in the core."], "caution": "The crystal's structure or ground state is in some doubt; see the notes after the results.", "values": {"filled_shells": {"Nd 5d": {"electrons_per_atom": 2.3, "centre_eV": -3.16, "lower_mark_eV": -8.3, "upper_mark_eV": -0.5}, "Ir 5d": {"electrons_per_atom": 8.1, "centre_eV": -3.79, "lower_mark_eV": -6.4, "upper_mark_eV": -1.7}, "Si 3p": {"electrons_per_atom": 2.8, "centre_eV": -4.47, "lower_mark_eV": -7.3, "upper_mark_eV": -1.4}}, "states_at_the_fermi_level_per_eV_per_atom": 0.39, "mean_states_per_eV_per_atom_in_ranges_from_the_fermi_level": {"−1.5 to 0 eV": 0.38, "−0.3 to 0 eV": 0.31, "0 to 0.3 eV": 0.32, "0 to 1.5 eV": 0.48}, "shares_at_the_fermi_level_percent": {"Nd 5d": 34, "Ir 5d": 33, "Si 3p": 21, "the rest": 12}, "states_at_the_fermi_level_per_eV_per_atom_of_its_element": {"Nd 5d": 0.66, "Ir 5d": 0.32, "Si 3p": 0.21}}, "structure": {"cell": {"a": 4.099, "c": 10.158}, "sites": [["Nd", "2a", 0, 0, 0], ["Ir", "4d", 0, 0.5, 0.25], ["Si", "4e", 0, 0, 0.3742]], "relaxed_in": "r²SCAN", "starting_structure": "a calculated one from the Materials Project"}, "ground_state": {"method": "r²SCAN", "program": "our DFT code", "energy_above_hull_meV_per_atom": 0, "magnetic_order_without_4f_moments": "none"}, "notes_on_the_results": {"notes": ["Within 1.5 eV of the Fermi level the density of states, per eV and atom and averaged over about 0.1 eV, is highest (0.91) at +1.15 eV. It stays above half of that from +0.98 to +1.48 eV. Within 1.5 eV of the Fermi level it is lowest (0.27) at −0.25 eV.", "The remaining notes are on the crystal's structure and ground state.", "Learned potentials relaxed some other structures of this formula and put them higher, and DFT didn't calculate them, so one may still be lower."]}, "run_times": {"this_property": ["Our DFT code, r²SCAN single point with density of states (5 atoms, 9×9×9 k-mesh, 17×17×17 k-mesh for the density of states): 26 s on 4 vCPUs (AMD EPYC)."]}}